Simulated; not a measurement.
{"formula": "ScPaTe4", "space_group": "C2/m", "property": "electric field gradients and quadrupole couplings", "method": {"name": "r²SCAN+rVV10", "program": "dft", "known_error": "In our tests on 74 crystals, 83 quadrupole couplings of various elements lay typically 10% from the measured ones, and within 25% four times in five, though small ones can be far off."}, "notes": ["The gradients are for atoms at rest. Vzz is the tensor's principal value of largest size. A coupling is the size of eQVzz/h, for the isotope's tabulated quadrupole moment Q (Stone, IAEA, INDC(NDS)-0833, 2021). A site's number counts its element's sites in the structure's order.", "Spin–orbit coupling is left out, which can move the gradients at and beside Pa and Te. In our tests it moved some heavy elements' by next to nothing, and Bi's in Bi₂Se₃ by over half.", "The remaining notes are on the crystal's structure and ground state.", "Few compounds of Pa have been made, so a missing competing phase is likelier than usual.", "Without spin–orbit coupling, a narrow gap in r²SCAN+rVV10 of a compound of Sb, Te, Hg or Tl can be too wide as well as too narrow.", "With spin–orbit coupling a gap in r²SCAN+rVV10 is usually too narrow, so it needn't be nearer the real one than the gap without."], "caution": "Some of these results are doubtful; see the notes after them.", "structure": {"cell": {"a": 15.273, "b": 4.25, "c": 7.178, "beta": 117.86}, "sites": [["Sc", "2a", 0, 0, 0], ["Pa", "2d", 0, 0.5, 0.5], ["Te", "4i", 0.13, 0, 0.458], ["Te", "4i", 0.375, 0, 0.037]], "relaxed_in": "r²SCAN+rVV10", "starting_structure": "a calculated one from the Alexandria database"}, "values": {"sites": {"Sc": {"Vzz_1e21_V_per_m2": -0.197, "asymmetry": 0.48, "Vzz_axis": "at 57° to its shortest bond (to Te)", "isotope": "45Sc", "quadrupole_coupling_size_MHz": 1.05, "highest_NQR_line_MHz": 0.219}, "Pa": {"Vzz_1e21_V_per_m2": null}, "Te1": {"Vzz_1e21_V_per_m2": -4.32, "asymmetry": 0.8}, "Te2": {"Vzz_1e21_V_per_m2": -6.45, "asymmetry": 0.2}}}, "ground_state": {"method": "r²SCAN+rVV10", "program": "dft", "energy_above_hull_meV_per_atom": 27, "magnetic_order": "none"}, "notes_on_the_results": {"notes": ["In 10²¹ V/m², Vzz comes out as −9.43 (asymmetry 0.70) at Pa. That isn't given as a value, since the f shell may be partly filled, and this calculation can't be relied on for which of its orbitals are filled.", "Where the asymmetry is near 1, Vzz's sign and axis say little."]}, "run_times": {"this_property": ["r²SCAN+rVV10 single point with electric field gradients (6 atoms, 192 k-points): 20 s on 4 vCPUs (AMD EPYC)."]}}